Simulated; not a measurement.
{"formula": "Ra2BiTaO6", "space_group": "R-3", "property": "relaxed structure and formation energy", "method": {"name": "r²SCAN", "program": "dft", "known_error": "On oxides and halides in our tests, it missed measured formation enthalpies by 0.07 eV per atom and volumes by 1% on average."}, "notes": ["A learned potential took the relaxation's first steps, and DFT finished it. No distortion of lower symmetry was looked for, except any that an order of spins or orbitals brings, so the crystal may be unstable against one.", "The values with spin–orbit coupling rest on a further run, with no atom moved. All the others leave it out. In our tests on four compounds of Pb, formation energies lay 0.12 eV per atom below measured enthalpies on average without the coupling, and 0.03 below with it.", "The hull is built from a list of measured and predicted phases of these elements, in the same method. Most of those were relaxed by a learned potential and then loosely by DFT, which in a few left the potential's cell as it was.", "In our tests the cohesive energies of 22 transition metals missed by 0.4 eV per atom on average, and a compound carries its elements' errors in proportion.", "Without spin–orbit coupling, which lowers free atoms of Tl, Pb, Bi and Po, the cohesive energy is too high.", "The formation energy is relative to bcc Ra, rhombohedral Bi, bcc Ta and O₂ molecules.", "Nearly all the compounds of Ra from which the hull is built are copies of like elements' compounds, so a missing competing phase is likelier than usual.", "Radium has no stable isotope, so this crystal is radioactive.", "With spin–orbit coupling a gap in r²SCAN is usually too narrow, so it needn't be nearer the real one than the gap without."], "values": {"formation_energy_eV_per_atom": -2.712, "energy_above_hull_meV_per_atom": 0, "cohesive_energy_eV_per_atom": 5.73, "band_gap_eV": 3.1, "gap_is_direct": true, "least_direct_gap_eV": 3.1, "density_g_per_cm3": 9.54, "volume_Å3_per_atom": 16.32, "magnetic_order": "none", "formation_energy_with_spin_orbit_eV_per_atom": -2.657, "band_gap_with_spin_orbit_eV": 2.37, "least_direct_gap_with_spin_orbit_eV": 2.37, "dimensions_of_bonding": 3, "is_polar": false, "nearest_neighbours_Å": {"Ta–O": 2.0, "Bi–O": 2.35, "Ra–O": 2.96}, "neighbours": {"Ra": "12 O at 2.96 to 3.19 Å [RaO₁₂ cuboctahedron]", "Bi": "6 O at 2.35 Å [BiO₆ octahedron]", "Ta": "6 O at 2.00 Å [TaO₆ octahedron]", "O": "1 Ta at 2.00 Å, 1 Bi at 2.35 Å (Ta–O–Bi 174°) and 4 Ra at 2.96 to 3.19 Å"}, "shortest_distances_of_other_pairs_Å": {"Ra–Ta": 3.75, "Ra–Bi": 3.75}, "lowest_mixture_of_other_formulas": [{"formula": "Ra5Ta4O15", "space_group": "P-3m1", "share_of_atoms": 0.6, "formation_energy_eV_per_atom": -3.222, "structure_is_by_analogy": true}, {"formula": "Ra2Bi2O5", "space_group": "P2_1/c", "share_of_atoms": 0.225, "formation_energy_eV_per_atom": -2.014, "structure_is_by_analogy": true}, {"formula": "RaBi2O4", "space_group": "C2/m", "share_of_atoms": 0.175, "formation_energy_eV_per_atom": -1.779, "structure_is_by_analogy": true}], "energy_above_that_mixture_meV_per_atom": -15}, "structure": {"cell": {"a": 6.138, "c": 15.005}, "sites": [["Ra", "6c", 0, 0, 0.2501], ["Bi", "3a", 0, 0, 0], ["Ta", "3b", 0, 0, 0.5], ["O", "18f", 0.0273, 0.4945, 0.2434]], "relaxed_in": "r²SCAN", "before_relaxation": {"source": "a guess, made by putting other elements into another crystal's structure, with its cell estimated from like compounds, by learned potentials and a fit to DFT's volumes", "space_group": "R-3", "cell": {"a": 6.185, "c": 14.93}, "sites": [["Ra", "6c", 0, 0, 0.2504], ["Bi", "3a", 0, 0, 0], ["Ta", "3b", 0, 0, 0.5], ["O", "18f", 0.0309, 0.4802, 0.244]]}}, "notes_on_the_results": {"notes": ["Through its 12 O, Ra shares faces with 6 Ra, 4 Bi and 4 Ta, and corners with 12 Ra. Through its 6 O, Bi shares faces with 8 Ra, and corners with 6 Ta. Through its 6 O, Ta shares faces with 8 Ra, and corners with 6 Bi.", "Another structure of this formula, one built by analogy with a form of Ba₂BiTaO₆, in space group C2/m, is level with the crystal, and has nearly the same volume.", "The relaxed crystal is itself among the listed phases, one built by analogy with a form of Ba₂BiTaO₆.", "No moments survive from a start with parallel spins.", "The band gap is direct, at the zone-boundary point k = (0, 0, 1.5). The conduction bands are as low at the zone-boundary point k = (0.5, 0, 0.5), to within 0.01 eV. Here k is in the reciprocal axes of the conventional cell.", "Without spin–orbit coupling, a wide gap in r²SCAN of an oxide of Bi is typically within about 10% of the measured edge of absorption."]}, "run_times": {"relaxation_and_ground_state": ["The learned potential PET-MAD, first guess at the structure, which DFT may not use (10 atoms): 14 s on 4 vCPUs (AMD EPYC).", "r²SCAN single point, 2 runs (10 atoms): 5 s (50 k-points) and 24 s (4×4×4 k-mesh, spin-polarised) on 4 vCPUs (Intel Xeon).", "r²SCAN relaxation, 2 runs (10 atoms, 4×4×4 k-mesh, 7 steps): 46 to 62 s each on 4 vCPUs (Intel Xeon).", "r²SCAN relaxation (10 atoms, 6×6×6 k-mesh, 2 steps): 11 s on 16 vCPUs (Intel Xeon).", "r²SCAN single point with band energies, 2 runs (10 atoms, 4×4×4 k-mesh): 12 s (bands at 36 k-points) and 22 s (bands at 80 k-points) on 4 vCPUs (Intel Xeon).", "r²SCAN+SOC single point with band energies (10 atoms, 50 k-points, bands at 7 k-points): 50 s on 4 vCPUs (Intel Xeon).", "r²SCAN+SOC single point with band energies (10 atoms, 50 k-points, with a search for the band edges over many further k-points): 2.5 min on 16 vCPUs (Intel Xeon).", "Together these used 59 vCPU-minutes."]}}